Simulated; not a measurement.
{"formula": "ZnNiF6", "space_group": "R-3", "property": "band gap", "method": {"name": "HSE06, without phonons or spin–orbit coupling, but for the values that name the coupling", "program": "dft", "known_error": "In our tests on eight compounds of Cr, Fe, Co or Ni without moments, HSE06's gap was always wider than the measured one, by 0.5 to 2.3 eV, about as much as it lay above plain r²SCAN's."}, "notes": ["If this gap lies between the filled and the empty d levels of Ni, HSE06 may overstate it, since in pyrite it sets such levels over 1 eV farther apart than GW does (Zhang and Jiang, 2021, Front. Chem. 9, 747972).", "Coordinates of k are in the reciprocal axes of the conventional cell."], "structure": {"cell": {"a": 4.839, "c": 13.084}, "sites": [["Zn", "3a", 0, 0, 0], ["Ni", "3b", 0, 0, 0.5], ["F", "18f", 0.0175, 0.3087, 0.5788]], "relaxed_in": "r²SCAN+U (U = 2.4 eV on Ni)", "starting_structure": "a calculated one from the Materials Project"}, "values": {"band_gap_eV": 3.69, "gap_type": "direct", "valence_top_at": "zone-boundary point k = (0, 0.5, 1)", "conduction_bottom_at": "zone-boundary point k = (0, 0.5, 1)", "least_direct_gap_eV": 3.69, "band_gap_with_spin_orbit_eV": 3.69}, "ground_state": {"method": "r²SCAN+U", "program": "dft", "energy_above_hull_meV_per_atom": 0, "band_gap_eV": 2.1, "magnetic_order": "none"}, "notes_on_the_results": {"notes": ["The valence bands are as high at the zone-boundary point k = (0.5, 0, 0.5), to within 0.01 eV.", "Spin–orbit coupling doesn't change the gap in r²SCAN on this structure, and so is taken not to change HSE06's."]}, "run_times": {"this_property": ["HSE06 single point with band energies (8 atoms, 100 k-points, bands at 3 k-points): 17 s on 16 vCPUs (AMD EPYC).", "r²SCAN single point, 2 runs (8 atoms): 7 s (100 k-points) and 8 s (448 k-points) on 4 vCPUs (AMD EPYC).", "r²SCAN single point with band energies, 3 runs (8 atoms, 100 k-points): from 6 s (bands at 30 k-points) to 10 s (bands at 145 k-points) on 4 vCPUs (AMD EPYC), summing to 23 s.", "r²SCAN+SOC single point with band energies (8 atoms, 100 k-points, with a search for the band edges over many further k-points): 6 s on 16 vCPUs (AMD EPYC).", "Together these used 8.7 vCPU-minutes.", "Of these, the runs added for a hybrid functional (methods run: HSE06) used 4.5 vCPU-minutes.", "Of these, the runs added for a study of the band edges with spin–orbit coupling (methods run: r²SCAN, r²SCAN+SOC) used 4.1 vCPU-minutes.", "A calculation may also rest on runs that weren't added for it."]}}